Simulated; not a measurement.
{"formula": "Hf2MnPd", "space_group": "P4/mmm", "property": "optical response and colour of a metal", "method": {"name": "r²SCAN", "program": "dft", "known_error": "In our tests on 21 metals, its reflectance near 633 nm missed the measured one by 4 percentage points in the median, but by 19 to 28 in copper, TiN and AuAl₂, and in an earlier test by 38 in VN."}, "notes": ["The spectrum is that of independent particles, without local fields or spin–orbit coupling. The free electrons' damping isn't calculated, but taken as 0.1 eV. The transitions between bands are smeared by 0.1 eV, and their lifetimes, which would smooth peaks and dips, are left out.", "A reflectance is a flat surface's at normal incidence, and the colour is that of its mirror reflection in daylight. They and ε are means over polarisations. The film is free-standing and has that mean ε, and the sunlight is AM1.5G. The sphere is far smaller than the wavelength, and a value for a range is a mean over photon energy. The dip is the lowest clear local minimum from 390 to 750 nm, and its place is only rough.", "The lowest plasmon is taken as the first energy at which ε₁ rises through zero with an ε₂ under 2, or under 5 if that zero is sharp. The strongest peak of energy loss can lie far higher. Over 8 eV ε₁ often grazes zero, so the plasmon can be many eV wide, and another zero could have counted. Its energy hasn't been tested against measurement."], "structure": {"cell": {"a": 3.207, "c": 6.514}, "sites": [["Hf", "2g", 0, 0, 0.2321], ["Mn", "1c", 0.5, 0.5, 0], ["Pd", "1d", 0.5, 0.5, 0.5]], "relaxed_in": "r²SCAN", "starting_structure": "a calculated one from the Open Quantum Materials Database"}, "values": {"unscreened_plasma_energy_of_free_electrons_eV": 4.74, "least_unscreened_plasma_energy_over_polarisations_eV": 4.46, "polarisation_of_plasmon_and_onset": "along c", "lowest_plasmon_eV": 13.51, "interband_onset_eV": null, "reflectance_percent": {"450 nm": 52, "550 nm": 50, "633 nm": 50, "650 nm": 50}, "permittivity_at_633_nm": {"ε1": 5.6, "ε2": 21}, "dip_in_reflectance": {"wavelength_nm": 490, "reflectance_percent": 47}, "interband_ε2": {"0.5 eV": 43, "0.75 eV": 29, "1 eV": 18, "1.25 eV": 19, "1.5 eV": 20, "2 eV": 20, "3 eV": 19, "5 eV": 11}, "colour_CIELAB": {"L*": 76, "a*": 1, "b*": -1, "C*": 2}, "sunlight_absorbed_by_an_opaque_piece_percent": 45, "daylight_through_a_10_nm_film_percent": 23, "width_of_hyperbolic_range_eV": 0.0, "absorption_of_a_small_sphere_in_water_um2_per_um3": {"400 to 700 nm": 12, "700 to 1350 nm": 6.3}, "mean_interband_ε2_from_800_to_2500_nm": 24}, "ground_state": {"method": "r²SCAN", "program": "dft", "energy_above_hull_meV_per_atom": 49, "magnetic_order": "none"}, "notes_on_the_results": {"notes": ["The free electrons' plasma energy is 4.74 eV (4.5 across c and 5.3 along c). The plasmon is given for light polarised along c, where the crystal conducts best. That polarisation's ε₁ first rises through zero at 1.45 eV, but with an ε₂ of 14 that is too damped to count as a plasmon. The lowest zero that is sharp, or has little loss, is the plasmon at 13.51 eV.", "Up to 8 eV, the mean ε₂ of the transitions between bands has a local peak of 12 at 5.8 eV. For light polarised along c, the ε₂ of the transitions between bands is already over 1 at 0.3 eV, the lowest energy that is looked at, so no onset is given. A clear window, in which it stays under 1 just above the plasmon, is looked for only where the plasmon lies under 5 eV.", "At 633 nm, by axis, ε is 4.5 + 24i across c and 7.9 + 14i along c. Depending on the polarisation, it reflects 54% across c and 43% along c, a contrast of 11 points.", "The absorption of a small sphere of it in water has no strong, clear peak between 0.5 and 5 eV, but rises to 42 μm² per μm³ by 5 eV. The sphere's plasmon needs ε₁ near −3.5 and a small ε₂.", "From 1.02 eV to 1.45 eV, ε₁ is negative for one polarisation and positive for another, and that is the widest of several such stretches. But to count as hyperbolic it has to be larger in size than ε₂ in both, and no such range is 0.05 eV wide. Within that stretch it comes nearest at 1.25 eV, where ε is 7.7 + 23i across c and −5.1 + 14i along c."]}, "run_times": {"this_property": ["r²SCAN single point with independent-particle optics (4 atoms, 968 k-points, 41 empty bands): 7.3 min on 4 vCPUs (AMD EPYC)."]}}